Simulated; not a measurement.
{"formula": "MnPt3Ge", "space_group": "P-1", "property": "orbital make-up of the electronic states", "method": {"name": "r²SCAN, with Löwdin's projections of the states", "program": "our DFT code", "known_error": "In our tests on 61 crystals, our DFT code and VASP agreed within 0.05 eV on a centre and 1 point on a share nine times in ten, but another choice of orbitals often changes a share by 10 to 60% of itself, and typically moves a centre by 0.1 eV, or by 0.3 for an early metal's d and 0.7 for a metal's p."}, "notes": ["Our DFT code projects the states on free atoms' orbitals, made orthogonal by Löwdin's method, and our own script averages over energy, so counts and shares are approximate.", "A shell's centre is the mean energy of the middle 80% of its filled states, over all its element's atoms, and its marks are the means around their 10% and 90% points. Its count includes its share of the bonds, so a formally empty shell has one too.", "Energies are from the Fermi level, and states are counted down to −12 eV, or −17 for Ge 4s and Ge 4p. A shell may have gaps between its marks, so its centre is a mean and needn't be a level. Weight in a distant band can pull a mark far out, and the centre too.", "Densities of states are of both spins, and are converged to about 5%, except beside narrow peaks and in dips. Those at the Fermi level are averaged over about 0.1 eV, so beside a steep edge they take in its tail.", "The rest of the states lies in shells that aren't named, such as most elements' outer s, or in no orbital, as between the atoms. Most metals' empty p shells aren't projected on, so their neighbours' counts and shares take in part of that weight.", "These states are calculated without spin–orbit coupling, which would split Pt 5d.", "The remaining notes are on the crystal's structure and ground state.", "r²SCAN can give a metal moments that are too large, or that the real one lacks, and can choose the wrong order."], "structure": {"cell": {"a": 4.684, "b": 4.671, "c": 7.537, "alpha": 80.95, "beta": 76.14, "gamma": 74.28}, "sites": [["Mn", "2i", 0.106, 0.3005, 0.1845], ["Pt", "2i", 0.0369, 0.7658, 0.3815], ["Pt", "2i", 0.296, 0.7973, 0.0014], ["Pt", "2i", 0.4553, 0.7275, 0.6215], ["Ge", "2i", 0.4094, 0.2125, 0.7509]], "relaxed_in": "r²SCAN", "starting_structure": "a calculated one from the Alexandria database"}, "values": {"filled_shells": {"Mn 3d": {"electrons_per_atom": 5.4, "centre_eV": -3.28, "lower_mark_eV": -5.2, "upper_mark_eV": -1.5}, "Pt 5d": {"electrons_per_atom": 9.1, "centre_eV": -3.61, "lower_mark_eV": -6.0, "upper_mark_eV": -1.4}, "Ge 4s": {"electrons_per_atom": 1.4, "centre_eV": -10.0, "lower_mark_eV": -11.6, "upper_mark_eV": -2.7}, "Ge 4p": {"electrons_per_atom": 2.9, "centre_eV": -5.14, "lower_mark_eV": -7.6, "upper_mark_eV": -1.2}}, "states_at_the_fermi_level_per_eV_per_atom": 0.28, "mean_states_per_eV_per_atom_in_ranges_from_the_fermi_level": {"−1.5 to 0 eV": 0.58, "−0.3 to 0 eV": 0.32, "0 to 0.3 eV": 0.31, "0 to 1.5 eV": 0.39}, "shares_at_the_fermi_level_percent": {"Pt 5d": 46, "Ge 4p": 15, "Mn 3d": 12, "Ge 4s": 5, "the rest": 22}, "states_at_the_fermi_level_per_eV_per_atom_of_its_element": {"Mn 3d": 0.17, "Pt 5d": 0.22, "Ge 4s": 0.074, "Ge 4p": 0.2}}, "ground_state": {"method": "r²SCAN", "program": "our DFT code", "energy_above_hull_meV_per_atom": 97, "magnetic_order": "antiferromagnetic"}, "notes_on_the_results": {"notes": ["Within 1.5 eV of the Fermi level the density of states, per eV and atom and averaged over about 0.1 eV, is highest (0.89) at −1.25 eV. Within 1.5 eV of the Fermi level it is lowest (0.28) at the Fermi level."]}, "run_times": {"this_property": ["Our DFT code, r²SCAN single point with density of states (20 atoms, 160 k-points, 1,080-point k-mesh for the density of states, spin-polarised): 18 min on 16 vCPUs (Intel Xeon)."]}}